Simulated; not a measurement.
{"material": "Im-3m Cs(100) on Pm-3m LiTl(100)", "family": "joints between two conductors", "design": {"substrate": "LiTl", "film": "Cs", "fit": 1}, "method": "One abrupt interface between two stoichiometric slabs in vacuum, at 0 K, with the film strained to the substrate. Each crystal was relaxed beforehand in r²SCAN+rVV10 in VASP. The learned potential PET-MAD ranked its faces and endings, and with D3 chose the arrangement, and but for a ferromagnet set the film's thinning and inner displacements and each slab's far face, which DFT holds as they are. r²SCAN+rVV10 in our DFT code (PAW, 480 eV, dipole correction) relaxed up to 6 Å on each side of the interface, and the same atoms of each slab alone, for up to three pairs of endings. The values are those of the pair with the highest work of separation less what its two cuts cost in the potential.", "check_against_measurements": {"summary": "The works were compared with published values for 30 pairs. The 6 pairs of solid elements, whose values rest on estimated surface energies, were 0.27 J/m² off (root mean square), but the 24 of a metal on a carbide, nitride or boride, mostly measured as liquid drops and then raised by 28% (the median by which the solid metals' calculated surface energies exceed their liquids' measured surface tensions), were 1.3 J/m² too high on average, and their differences hardly beat predicting none (1.15 against 1.26 J/m²). The work functions of 41 faces, nearly all of elements, were 0.31 eV off, and 0.11 eV too low on average. Works between other compounds, and the distance, are unchecked. About a fifth of the library was added after this comparison: most of its magnets, ordered alloys and semimetals, every crystal of over 24 atoms, and those with Pr, Nd or a noble gas.", "properties": {"work of separation": {"bar": "missed, with an error in a change of 1.18 J/m², against a bar of 0.45 and 1.44 for predicting no change", "least_change_taken_as_resolved": "1.45 J/m²"}, "contact potential": {"bar": "missed, with an error in a change of 0.41 eV, against a bar of 0.30 and 0.82 for predicting no change", "least_change_taken_as_resolved": "0.45 eV"}}}, "known_limit": "Where a line on other endings gives only their values, their warnings weren't printed. Such an ending may have a field, charge in its bands, next to no gap or rearranged atoms, as about half of those in a test of junctions did.", "warnings": ["Nothing tests whether the two crystals would react, or whether this interface could be grown. Other faces, endings or oxygen contents can give very different values."], "caution": "Some of these results are doubtful; see the notes after them.", "substrate": {"formula": "LiTl", "space_group": "Pm-3m", "lattice_lengths_A": [3.43, 3.43, 3.43], "face": "(100)", "cells_in_the_ending": 1, "outer_planes_before_relaxing": "Tl, Li at 1.7 Å", "bare_work_function_eV": 3.83}, "film": {"formula": "Cs", "space_group": "Im-3m", "lattice_lengths_A": [6.161, 6.161, 6.161], "face": "(100)", "cells_in_the_ending": 1, "outer_planes_before_relaxing": "Cs, Cs at 3.1 Å", "bare_work_function_eV": 2.05}, "fit": "4 cells of Cs(100) on 13 of LiTl(100), with [010] along [032], in 152.9 Å² and 120 atoms; the film is strained by +0.4% and +0.4% in the plane and −0.7% along its normal", "values": {"work_of_separation_J_per_m2": 0.69, "shortest_distance_across_A": 3.49, "contact_potential_eV": -1.78}, "standard_errors": {}, "definitions": {"work_of_separation_J_per_m2": "The energy to part the interface into two relaxed slabs, with the film still strained.", "shortest_distance_across_A": "The shortest distance between an atom of the substrate and one of the film.", "contact_potential_eV": "The film's work function less the substrate's, on the bare faces that join."}, "search": ["the learned potential PET-MAD, with D3's dispersion, relaxed 32 placings of 2 pairs of endings, and has a work of separation of 0.65 J/m² for this one", "LiTl ends, before relaxing and in one cell of its face, in Tl, Li at 1.7 Å"], "other_endings": ["in the same DFT with LiTl ending in Li, Tl at 1.7 Å, which ranks 0.40 J/m² behind: contact potential −0.76 eV and work of separation 0.29 J/m²"], "bonding": "shortest distance across 3.49 Å (Cs–Tl, the film's atom first); contacts within 1.17 times their covalent radii and 0.7 Å of both atoms' shortest: Cs–Tl 16.3 per nm² at 3.49–4.41 Å", "structure": {"cell_A": [[-10.289, -6.86, 0.0], [6.86, -10.289, 0.0], [0.0, 0.0, 35.84]], "symbols": "Li Tl Li Tl Li Tl Li Tl Li Tl Li Tl Li Tl Li Tl Li Tl Li Tl Li Tl Li Tl Li Tl Li Tl Li Tl Li Tl Li Tl Li Tl Li Tl Li Tl Li Tl Li Tl Li Tl Li Tl Li Tl Li Tl Li Tl Li Tl Li Tl Li Tl Li Tl Li Tl Li Tl Li Tl Li Tl Li Tl Li Tl Li Tl Li Tl Li Tl Li Tl Li Tl Li Tl Li Tl Li Tl Li Tl Li Tl Li Tl Li Tl Li Tl Li Tl Li Tl Cs Cs Cs Cs Cs Cs Cs Cs Cs Cs Cs Cs Cs Cs Cs Cs", "substrate_atoms": 104, "positions_from_the_learned_potential_A": [[-6.87, -10.29, 6.66], [-5.15, -8.57, 8.12], [-6.86, -10.29, 9.84], [-5.14, -8.57, 11.5], [-6.86, -10.29, 13.21], [-5.04, -8.49, 14.97], [-6.76, -10.19, 16.32], [-5.42, -8.42, 18.43], [-6.87, -6.86, 6.66], [-5.15, -5.15, 8.12], [-6.86, -6.86, 9.84], [-5.14, -5.14, 11.5], [-6.86, -6.86, 13.21], [-5.08, -5.13, 14.97], [-6.93, -6.8, 16.36], [-5.35, -5.16, 18.27], [-3.44, -13.72, 6.66], [-1.72, -12.0, 8.12], [-3.43, -13.72, 9.84], [-1.71, -12.0, 11.5], [-3.43, -13.72, 13.21], [-1.81, -12.0, 15.02], [-3.47, -13.76, 16.77], [-1.71, -11.9, 18.45], [-3.44, -10.29, 6.66], [-1.72, -8.57, 8.12], [-3.43, -10.29, 9.84], [-1.71, -8.57, 11.5], [-3.43, -10.29, 13.21], [-1.73, -8.54, 15.02], [-3.45, -10.17, 16.78], [-1.37, -8.49, 18.79], [-3.44, -6.86, 6.66], [-1.72, -5.15, 8.12], [-3.43, -6.86, 9.84], [-1.71, -5.14, 11.5], [-3.43, -6.86, 13.21], [-1.72, -5.2, 14.93], [-3.34, -6.86, 16.81], [-1.35, -5.15, 18.2], [-3.44, -3.43, 6.66], [-1.72, -1.72, 8.12], [-3.43, -3.43, 9.84], [-1.71, -1.71, 11.5], [-3.43, -3.43, 13.21], [-1.76, -1.73, 14.89], [-3.34, -3.48, 16.69], [-1.44, -1.88, 18.47], [-0.01, -13.72, 6.66], [1.71, -12.0, 8.12], [-0.0, -13.72, 9.84], [1.71, -12.0, 11.5], [-0.0, -13.72, 13.21], [1.69, -12.07, 14.96], [-0.15, -13.75, 16.55], [1.62, -12.07, 18.25], [-0.01, -10.29, 6.66], [1.71, -8.57, 8.12], [-0.0, -10.29, 9.84], [1.71, -8.57, 11.5], [0.0, -10.29, 13.21], [1.76, -8.64, 14.92], [-0.07, -10.29, 16.5], [1.77, -8.83, 18.29], [-0.01, -6.86, 6.66], [1.71, -5.15, 8.12], [-0.0, -6.86, 9.84], [1.71, -5.14, 11.5], [-0.0, -6.86, 13.21], [1.75, -5.18, 14.82], [0.15, -6.95, 16.53], [1.78, -4.82, 17.98], [-0.01, -3.43, 6.66], [-8.58, -8.57, 8.12], [-0.0, -3.43, 9.84], [-8.57, -8.57, 11.5], [-0.0, -3.43, 13.21], [-8.58, -8.55, 14.76], [0.0, -3.37, 16.26], [-8.58, -8.54, 17.95], [6.85, -10.29, 6.66], [-1.72, -15.43, 8.12], [6.86, -10.29, 9.84], [-1.71, -15.43, 11.5], [0.0, 0.0, 13.21], [-1.78, -15.39, 14.94], [6.8, -10.29, 16.44], [-1.79, -15.65, 18.58], [3.42, -10.29, 6.66], [5.14, -8.57, 8.12], [3.43, -10.29, 9.84], [5.14, -8.57, 11.5], [3.43, -10.29, 13.21], [5.12, -8.54, 14.94], [3.47, -10.45, 16.51], [5.01, -8.75, 18.28], [3.42, -6.86, 6.66], [-5.15, -12.0, 8.12], [3.43, -6.86, 9.84], [-5.14, -12.0, 11.5], [3.43, -6.86, 13.21], [-5.09, -12.02, 15.02], [3.38, -6.88, 16.59], [-5.37, -11.98, 18.46], [-0.61, -8.87, 29.18], [-1.47, -13.17, 26.13], [-0.47, -9.08, 23.81], [3.49, -10.76, 21.24], [-5.76, -12.3, 29.18], [3.68, -9.74, 26.13], [-4.06, -14.16, 21.38], [0.07, -13.67, 21.27], [-4.04, -3.73, 29.18], [-4.9, -8.02, 26.13], [-3.09, -5.52, 21.28], [1.6, -6.37, 21.07], [-9.19, -7.16, 29.18], [0.25, -4.59, 26.13], [-8.34, -8.32, 21.51], [-3.77, -10.09, 21.24]], "relaxed_positions_A": [[-6.87, -10.29, 6.66], [-5.15, -8.57, 8.12], [-6.86, -10.29, 9.84], [-5.14, -8.57, 11.5], [-6.86, -10.29, 13.21], [-5.04, -8.5, 14.98], [-6.7, -10.2, 16.41], [-5.48, -8.32, 18.54], [-6.87, -6.86, 6.66], [-5.15, -5.15, 8.12], [-6.86, -6.86, 9.84], [-5.14, -5.14, 11.5], [-6.86, -6.86, 13.21], [-5.06, -5.11, 14.98], [-6.89, -6.76, 16.4], [-5.26, -5.09, 18.3], [-3.44, -13.72, 6.66], [-1.72, -12.0, 8.12], [-3.43, -13.72, 9.84], [-1.71, -12.0, 11.5], [-3.43, -13.72, 13.21], [-1.81, -11.99, 15.02], [-3.45, -13.74, 16.84], [-1.67, -11.83, 18.61], [-3.44, -10.29, 6.66], [-1.72, -8.57, 8.12], [-3.43, -10.29, 9.84], [-1.71, -8.57, 11.5], [-3.43, -10.29, 13.21], [-1.76, -8.56, 14.95], [-3.44, -10.15, 16.89], [-1.25, -8.5, 19.1], [-3.44, -6.86, 6.66], [-1.72, -5.15, 8.12], [-3.43, -6.86, 9.84], [-1.71, -5.14, 11.5], [-3.43, -6.86, 13.21], [-1.73, -5.19, 14.95], [-3.29, -6.91, 16.9], [-1.37, -5.13, 18.3], [-3.44, -3.43, 6.66], [-1.72, -1.72, 8.12], [-3.43, -3.43, 9.84], [-1.71, -1.71, 11.5], [-3.43, -3.43, 13.21], [-1.75, -1.7, 14.89], [-3.28, -3.42, 16.76], [-1.29, -1.92, 18.69], [-0.01, -13.72, 6.66], [1.71, -12.0, 8.12], [-0.0, -13.72, 9.84], [1.71, -12.0, 11.5], [0.0, -13.72, 13.21], [1.69, -12.05, 14.97], [-0.2, -13.76, 16.59], [1.54, -12.1, 18.23], [-0.01, -10.29, 6.66], [1.71, -8.57, 8.12], [-0.0, -10.29, 9.84], [1.71, -8.57, 11.5], [0.0, -10.29, 13.21], [1.74, -8.64, 14.95], [-0.13, -10.24, 16.58], [1.77, -8.87, 18.42], [-0.01, -6.86, 6.66], [1.71, -5.15, 8.12], [-0.0, -6.86, 9.84], [1.71, -5.14, 11.5], [0.0, -6.86, 13.21], [1.72, -5.18, 14.86], [0.09, -7.0, 16.62], [1.78, -4.82, 18.03], [-0.01, -3.43, 6.66], [-8.58, -8.57, 8.12], [-0.0, -3.43, 9.84], [-8.57, -8.57, 11.5], [0.0, -3.43, 13.21], [-8.57, -8.55, 14.79], [-0.03, -3.35, 16.33], [-8.53, -8.53, 17.93], [6.85, -10.29, 6.66], [-1.72, -15.43, 8.12], [6.86, -10.29, 9.84], [-1.71, -15.43, 11.5], [0.0, 0.0, 13.21], [-1.8, -15.41, 14.96], [6.77, -10.28, 16.57], [-1.71, -15.63, 18.66], [3.42, -10.29, 6.66], [5.14, -8.57, 8.12], [3.43, -10.29, 9.84], [5.14, -8.57, 11.5], [3.43, -10.29, 13.21], [5.14, -8.56, 14.96], [3.49, -10.46, 16.63], [5.01, -8.72, 18.41], [3.42, -6.86, 6.66], [-5.15, -12.0, 8.12], [3.43, -6.86, 9.84], [-5.14, -12.0, 11.5], [3.43, -6.86, 13.21], [-5.09, -12.02, 15.02], [3.38, -6.91, 16.6], [-5.36, -12.09, 18.51], [-0.57, -8.97, 29.31], [-1.43, -13.27, 26.25], [-0.42, -9.23, 23.37], [3.45, -10.87, 21.29], [-5.72, -12.4, 29.31], [3.71, -9.84, 26.25], [-4.02, -14.19, 21.54], [0.12, -13.7, 21.37], [-4.0, -3.83, 29.31], [-4.86, -8.12, 26.25], [-3.12, -5.59, 21.41], [1.73, -6.28, 21.2], [-9.15, -7.26, 29.31], [0.28, -4.69, 26.25], [-8.54, -8.21, 21.53], [-3.96, -10.07, 21.31]], "largest_force_eV_per_A": 0.041}, "notes_on_the_results": {"warnings": ["The interface has rearranged, moving an atom of Cs in Cs by 3.0 Å. The work includes that, and another search could end elsewhere."]}, "run_times": ["structure search with the learned potential PET-MAD and D3 (120 atoms): 244 s on 16 vCPUs (AMD EPYC).", "r²SCAN+rVV10 relaxation of a slab in our DFT code, 2 runs (16 to 120 atoms): 60 to 1,711 s each on 16 vCPUs (Intel Xeon).", "r²SCAN+rVV10 single point of a slab in our DFT code (120 atoms): 436 s on 60 vCPUs (AMD EPYC).", "r²SCAN+rVV10 relaxation of a slab in our DFT code, 3 runs (104 to 120 atoms): 41 to 391 s each on 16 vCPUs (AMD EPYC).", "r²SCAN+rVV10 single point of a slab in our DFT code, 2 runs (104 atoms): 154 to 197 s each on 16 vCPUs (Intel Xeon).", "r²SCAN+rVV10 single point of a slab in our DFT code (16 atoms): 69 s on 16 vCPUs (AMD EPYC).", "r²SCAN+rVV10 single point of a slab in our DFT code (120 atoms): 158 s on 60 vCPUs (Intel Xeon).", "a step, with no result as it stopped with an error, 2 runs: 287 to 355 s each on 16 vCPUs (AMD EPYC)."]}